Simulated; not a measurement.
{"formula": "HgCr2S4", "space_group": "Fd-3m", "property": "relaxed structure and ground state", "method": {"name": "OFR2", "program": "VASP 6.6.1", "in_general": "The crystal is relaxed with density functional theory in VASP, a plane-wave PAW code, using OFR2, a meta-GGA functional that takes the density's Laplacian in place of the orbitals' kinetic energy, with spin. DFT starts from a learned potential's guess (PET-MAD or PET-OMat) where that lies near the starting structure, and from the starting structure too where the guess goes far. A few collinear magnetic orders are tried wherever a moment survives, and the relaxation keeps the starting symmetry unless such an order lowers it. All this is at 0 K, for perfectly ordered crystals, without zero-point energy, spin–orbit coupling, a Hubbard U or long-range dispersion forces. VASP gives the energies, forces and stresses, and our own optimiser moves the atoms and the cell, with the stress corrected for the finite cutoff. In our tests 14 of 17 magnets with up to four atoms gave a result, for 4 to 38 core-hours each, and most larger ones hadn't after three hours on 16 CPUs. Its stress missed its energy's slope by enough to move the volumes of elemental H, Mn and Fe by 4 to 5%, and its forces on Zr were noisy by up to 0.08 eV/Å. Two elements that it doesn't take here converged in it to energies that seem too low by over 0.1 eV per atom, and a compound could do the same.", "caveats": ["The ground state's runs didn't search the filling of the open d or f shell, so a state of lower energy, perhaps with a gap, may have been missed.", "In our tests this functional took one or more elements, which it isn't run on, to energies that seem too low by over 0.1 eV per atom. A compound could do the same."]}, "caution": "Some of these results are doubtful; see the notes after them.", "structure": {"origin_choice": 2, "cell": {"a": 10.222}, "sites": [["Hg", "8a", 0.125, 0.125, 0.125], ["Cr", "16d", 0.5, 0.5, 0.5], ["S", "32e", 0.2662, 0.2662, 0.2662]], "relaxed_in": "OFR2", "starting_structure": "a calculated one from the Materials Project", "before_relaxation": {"space_group": "Fd-3m", "origin_choice": 2, "cell": {"a": 10.3}, "sites": [["Hg", "8a", 0.125, 0.125, 0.125], ["Cr", "16d", 0.5, 0.5, 0.5], ["S", "32e", 0.2659, 0.2659, 0.2659]]}}, "values": {"volume_Å3_per_atom": 19.07, "density_g_per_cm3": 5.38, "formation_energy_eV_per_atom": -0.719, "band_gap_eV": 0.0, "magnetic_order": "ferromagnetic", "net_spin_moment_μB_per_formula_unit": 6.0, "largest_atomic_spin_moment_μB": 2.68}, "notes_on_the_results": {"notes": ["Relaxed HgCr₂S₄: space group Fd-3m, 14 atoms in the primitive cell, 19.07 Å³ per atom, 5.38 g/cm³", "Neighbours: Hg has 4 S at 2.50 Å [HgS₄ tetrahedron]. Cr has 6 S at 2.40 Å [CrS₆ octahedron, angles 82 to 98°]. S has 3 Cr at 2.40 Å and 1 Hg at 2.50 Å. The shortest Cr–Cr distance is 3.61 Å.", "Formation energy: −0.719 eV per atom, from solid Hg (space group R-3m), antiferromagnetic bcc Cr (space group Im-3m) and orthorhombic S₈ (space group Fddd).", "Magnetism: undecided, since the lowest states are too close to rank with confidence. One has opposed spins and no net moment, and the results here are for another, which is ferromagnetic, with a net moment of 6.00 μB per formula unit (μ₀M = 0.523 T). The moments within atomic spheres, whose radii are about 0.4 of each atom's shortest bond and so grow with it, are Cr 2.68, S −0.03 μB.", "This is the lowest state found from seven collinear starts. On the structure relaxed from parallel spins, rougher runs with fewer k-points give the states these energies in meV per Cr, by the share of Cr–Cr pairs that are opposed: parallel, 0; 1/3 at 3.61 Å and 2/3 at 7.23 Å, +3.9; half at 3.61 Å and 2/3 at 7.23 Å, +14.8; 2/3 at 3.61 Å and 2/3 at 7.23 Å, +26. With each relaxed and with the full k-points, the best other state lies 3.7 meV per Cr higher. The gap depends on the order: in OFR2 and on the same k-points, the other state, with opposed spins and no net moment, has a gap of 0.97 eV. The list leaves out further states, from +26 up.", "Band gap (OFR2): none, or under 0.05 eV, as the valence and conduction bands touch or nearly do. They are at most 0.01 eV apart, and the search goes no further. The density of states at the Fermi level, averaged over about 0.1 eV, is under 0.02 per eV per atom. It is a half-metal: the majority spin has a gap of 1.17 eV, with the Fermi level 0.16 eV above the gap's lower edge."]}, "run_times": {"this_calculation": ["VASP, OFR2 single point, 4 runs (14 atoms, light settings): from 2.8 min (16 k-points, spin-polarised) to 5.9 min (108 k-points, spin-polarised) on 4 vCPUs (AMD EPYC), summing to 17 min.", "VASP, OFR2 single point, 7 runs (spin-polarised): from 2.0 min (14 atoms, 5×5×5 k-mesh, light settings) to 30 min (28 atoms, 108 k-points) on 16 vCPUs, summing to 73 min.", "The learned potential PET-OMat, finite-difference Hessian to precondition DFT's relaxation, 2 runs: 8 s (14 atoms) and 11 s (28 atoms) on 4 vCPUs.", "VASP, OFR2 relaxation, 2 runs (spin-polarised): 18 min (14 atoms, 4×4×4 k-mesh, 3 steps) and 84 min (28 atoms, 36 k-points, 4 steps) on 16 vCPUs (AMD EPYC).", "VASP, OFR2 single point with band energies (14 atoms, 6×6×6 k-mesh, bands at 100 k-points, spin-polarised): 19 min on 16 vCPUs (AMD EPYC).", "Together these used 53 vCPU-hours."]}}